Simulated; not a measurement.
{"material": "amorphous Zr₀.₇Hf₀.₃O₁.₂₂N₀.₅₂ on 4H-SiC", "family": "amorphous insulators on GaN and silicon carbide", "design": {"channel": "4H-SiC", "host": "Zr", "guest": "Hf", "share": 0.3, "nitrogen": 0.3}, "what": "one periodic stack of amorphous Zr₀.₇Hf₀.₃O₁.₂₂N₀.₅₂ and 4H-SiC(0001), with two interfaces", "formula": "Hf11Zr25C120H24N22O51Si120", "method": "Quenched from the melt with the learned potential PET-MAD, and partly relaxed in r²SCAN with the channel's inner planes held. The barriers use this stack's line-up, HSE06 edges for the channel, and dielectric-dependent PBE0 edges for the vibrating glass. The channel is two mirrored halves, whose backs are capped with hydrogen and face each other across a gap.", "check_against_measurements": {"summary": "Barriers for holes were compared with 18 photoemission values from three groups, mostly of simple oxides on GaN. A change of insulator within one group's values was 0.63 eV off, against 1.03 eV for predicting no change, but among the metal oxides alone it was hardly better than predicting no change. Barriers for electrons failed the same check (1.6 eV off, no better than no change), and oxynitrides, the interface's own dipole and the other properties are unchecked.", "properties": {"barrier for holes": {"bar": "missed, with an error in a change of 0.63 eV, where 0.5 was allowed and predicting no change gives 1.03", "least_change_taken_as_resolved": "0.65 eV"}}, "failed": {"barrier for electrons": "an error in a change of 1.63 eV, against a bar of 0.50 and 1.60 for predicting no change"}}, "known_limit": "Against 12 measured cases on GaN and SiC, ten of this method's conduction edges were within about 0.8 eV, as often high as low. MgO's was about 3 eV too low, and that of an oxide of Al and Ti 1.5 eV too high. So a change in the barrier for electrons between insulators was no better than predicting none.", "caveats": ["By our own rule, a cell is partly crystallised if its cations' strongest Bragg peak is over half a perfect crystal's. Glassy ones have 0.15 to 0.4 of it, and some lie between.", "The hybrid's gaps of these glasses can miss those of real films by about 2 eV either way. Silica's is 9.9 eV against a measured 8.9 (Afanas'ev and Stesmans, 2000), and MgO's barriers on GaN are 2.3 eV for holes and 0.1 for electrons, against a measured 1.2 and 2.8 (Supardan and colleagues, 2019)."], "quench_ps": 13.8, "partly_crystallised": false, "strongest_bragg_peak_of_the_cations": 0.477, "barriers_ev": {"electrons": -0.284, "holes": 0.974}, "r2scan_gap_at_one_k_point_ev": 2.245, "largest_force_left_ev_angstrom": 0.065, "structure_from_learned_potential": {"lattice_angstrom": [[9.228, 5.328, 0.0], [-9.228, 5.328, 0.0], [0.0, 0.0, 43.927]], "sites_fractional": [["Si", 0.998, 0.5006, 0.6235], ["Si", 0.1619, 0.833, 0.6218], ["Si", 0.0021, 0.0011, 0.6242], ["Si", 0.1657, 0.3303, 0.6249], ["Si", 0.3306, 0.6706, 0.6233], ["Si", 0.336, 0.1689, 0.6231], ["Si", 0.5024, 0.5035, 0.6244], ["Si", 0.6642, 0.8337, 0.6237], ["Si", 0.4951, 0.9997, 0.6255], ["Si", 0.6719, 0.3381, 0.6235], ["Si", 0.8314, 0.6724, 0.6241], ["Si", 0.8323, 0.1654, 0.6234], ["C", 0.1641, 0.6661, 0.609], ["C", 0.3319, 0.001, 0.6094], ["C", 0.1687, 0.168, 0.6095], ["C", 0.3329, 0.5015, 0.6111], ["C", 0.498, 0.8358, 0.6099], ["C", 0.5026, 0.3368, 0.6101], ["C", 0.6642, 0.6675, 0.6091], ["C", 0.8335, 0.9995, 0.61], ["C", 0.6641, 0.1661, 0.6106], ["C", 0.8348, 0.5047, 0.6094], ["C", 0.9978, 0.8349, 0.6088], ["C", 0.0007, 0.3343, 0.6099], ["Si", 0.166, 0.6661, 0.5662], ["Si", 0.3333, 0.0004, 0.5664], ["Si", 0.1669, 0.1669, 0.5666], ["Si", 0.3333, 0.5002, 0.5671], ["Si", 0.4996, 0.834, 0.5667], ["Si", 0.5005, 0.3343, 0.5667], ["Si", 0.6661, 0.6665, 0.5665], ["Si", 0.8335, 0.9996, 0.5668], ["Si", 0.6658, 0.1661, 0.567], ["Si", 0.8337, 0.5009, 0.5665], ["Si", 0.9993, 0.8336, 0.5663], ["Si", 0.0004, 0.3336, 0.5667], ["C", 0.1667, 0.5, 0.5523], ["C", 0.3333, 0.8333, 0.5523], ["C", 0.1667, 1.0, 0.5523], ["C", 0.3333, 0.3333, 0.5523], ["C", 0.5, 0.6667, 0.5523], ["C", 0.5, 0.1667, 0.5523], ["C", 0.6667, 0.5, 0.5523], ["C", 0.8333, 0.8333, 0.5523], ["C", 0.6667, 1.0, 0.5523], ["C", 0.8333, 0.3333, 0.5523], ["C", 0.0, 0.6667, 0.5523], ["C", 0.0, 0.1667, 0.5523], ["Si", 0.1667, 0.5, 0.5092], ["Si", 0.3333, 0.8333, 0.5092], ["Si", 0.1667, 1.0, 0.5092], ["Si", 0.3333, 0.3333, 0.5092], ["Si", 0.5, 0.6667, 0.5092], ["Si", 0.5, 0.1667, 0.5092], ["Si", 0.6667, 0.5, 0.5092], ["Si", 0.8333, 0.8333, 0.5092], ["Si", 0.6667, 1.0, 0.5092], ["Si", 0.8333, 0.3333, 0.5092], ["Si", 0.0, 0.6667, 0.5092], ["Si", 0.0, 0.1667, 0.5092], ["C", 0.1667, 0.6667, 0.4949], ["C", 0.3333, 0.0, 0.4949], ["C", 0.1667, 0.1667, 0.4949], ["C", 0.3333, 0.5, 0.4949], ["C", 0.5, 0.8333, 0.4949], ["C", 0.5, 0.3333, 0.4949], ["C", 0.6667, 0.6667, 0.4949], ["C", 0.8333, 0.0, 0.4949], ["C", 0.6667, 0.1667, 0.4949], ["C", 0.8333, 0.5, 0.4949], ["C", 0.0, 0.8333, 0.4949], ["C", 0.0, 0.3333, 0.4949], ["Si", 0.1667, 0.6667, 0.4519], ["Si", 0.3333, 0.0, 0.4519], ["Si", 0.1667, 0.1667, 0.4519], ["Si", 0.3333, 0.5, 0.4519], ["Si", 0.5, 0.8333, 0.4519], ["Si", 0.5, 0.3333, 0.4519], ["Si", 0.6667, 0.6667, 0.4519], ["Si", 0.8333, 0.0, 0.4519], ["Si", 0.6667, 0.1667, 0.4519], ["Si", 0.8333, 0.5, 0.4519], ["Si", 0.0, 0.8333, 0.4519], ["Si", 0.0, 0.3333, 0.4519], ["C", 1.0, 0.5, 0.4377], ["C", 0.1667, 0.8333, 0.4377], ["C", 0.0, 0.0, 0.4377], ["C", 0.1667, 0.3333, 0.4377], ["C", 0.3333, 0.6667, 0.4377], ["C", 0.3333, 0.1667, 0.4377], ["C", 0.5, 0.5, 0.4377], ["C", 0.6667, 0.8333, 0.4377], ["C", 0.5, 1.0, 0.4377], ["C", 0.6667, 0.3333, 0.4377], ["C", 0.8333, 0.6667, 0.4377], ["C", 0.8333, 0.1667, 0.4377], ["Si", 1.0, 0.5, 0.3946], ["Si", 0.1667, 0.8333, 0.3946], ["Si", 0.0, 0.0, 0.3946], ["Si", 0.1667, 0.3333, 0.3946], ["Si", 0.3333, 0.6667, 0.3946], ["Si", 0.3333, 0.1667, 0.3946], ["Si", 0.5, 0.5, 0.3946], ["Si", 0.6667, 0.8333, 0.3946], ["Si", 0.5, 1.0, 0.3946], ["Si", 0.6667, 0.3333, 0.3946], ["Si", 0.8333, 0.6667, 0.3946], ["Si", 0.8333, 0.1667, 0.3946], ["C", 0.1667, 0.6667, 0.3802], ["C", 0.3333, 0.0, 0.3802], ["C", 0.1667, 0.1667, 0.3802], ["C", 0.3333, 0.5, 0.3802], ["C", 0.5, 0.8333, 0.3802], ["C", 0.5, 0.3333, 0.3802], ["C", 0.6667, 0.6667, 0.3802], ["C", 0.8333, 0.0, 0.3802], ["C", 0.6667, 0.1667, 0.3802], ["C", 0.8333, 0.5, 0.3802], ["C", 0.0, 0.8333, 0.3802], ["C", 0.0, 0.3333, 0.3802], ["H", 0.1667, 0.6667, 0.3559], ["H", 0.3333, 0.0, 0.3559], ["H", 0.1667, 0.1667, 0.3559], ["H", 0.3333, 0.5, 0.3559], ["H", 0.5, 0.8333, 0.3559], ["H", 0.5, 0.3333, 0.3559], ["H", 0.6667, 0.6667, 0.3559], ["H", 0.8333, 0.0, 0.3559], ["H", 0.6667, 0.1667, 0.3559], ["H", 0.8333, 0.5, 0.3559], ["H", 0.0, 0.8333, 0.3559], ["H", 0.0, 0.3333, 0.3559], ["Si", 0.0035, 0.5028, 0.9998], ["Si", 0.1698, 0.8388, 0.0003], ["Si", 0.0017, 0.0071, 0.0002], ["Si", 0.1749, 0.3434, 0.9982], ["Si", 0.3387, 0.6756, 0.0007], ["Si", 0.3379, 0.1673, 0.0003], ["Si", 0.5047, 0.5044, 0.9999], ["Si", 0.6702, 0.8405, 0.9993], ["Si", 0.5066, 0.0041, 0.0004], ["Si", 0.671, 0.3395, 0.0004], ["Si", 0.8398, 0.6741, 0.0003], ["Si", 0.8412, 0.1734, 0.999], ["C", 0.168, 0.6706, 0.0136], ["C", 0.3376, 0.0019, 0.0146], ["C", 0.1718, 0.1726, 0.0128], ["C", 0.3388, 0.507, 0.0144], ["C", 0.5051, 0.8388, 0.0149], ["C", 0.5029, 0.3357, 0.0144], ["C", 0.672, 0.6728, 0.0134], ["C", 0.8362, 0.0061, 0.0143], ["C", 0.6732, 0.1727, 0.0132], ["C", 0.8377, 0.5054, 0.0141], ["C", 0.0043, 0.8403, 0.0143], ["C", 0.0053, 0.338, 0.0138], ["Si", 0.1667, 0.6671, 0.0572], ["Si", 0.3339, 0.0001, 0.0575], ["Si", 0.1677, 0.1681, 0.0567], ["Si", 0.3341, 0.501, 0.0571], ["Si", 0.5009, 0.8341, 0.0575], ["Si", 0.5002, 0.3335, 0.0574], ["Si", 0.6674, 0.6679, 0.057], ["Si", 0.8336, 0.0012, 0.0573], ["Si", 0.668, 0.1676, 0.057], ["Si", 0.834, 0.5008, 0.0573], ["Si", 0.0006, 0.8346, 0.0574], ["Si", 0.0009, 0.334, 0.057], ["C", 0.1667, 0.5, 0.0715], ["C", 0.3333, 0.8333, 0.0715], ["C", 0.1667, 1.0, 0.0715], ["C", 0.3333, 0.3333, 0.0715], ["C", 0.5, 0.6667, 0.0715], ["C", 0.5, 0.1667, 0.0715], ["C", 0.6667, 0.5, 0.0715], ["C", 0.8333, 0.8333, 0.0715], ["C", 0.6667, 1.0, 0.0715], ["C", 0.8333, 0.3333, 0.0715], ["C", 0.0, 0.6667, 0.0715], ["C", 0.0, 0.1667, 0.0715], ["Si", 0.1667, 0.5, 0.1146], ["Si", 0.3333, 0.8333, 0.1146], ["Si", 0.1667, 1.0, 0.1146], ["Si", 0.3333, 0.3333, 0.1146], ["Si", 0.5, 0.6667, 0.1146], ["Si", 0.5, 0.1667, 0.1146], ["Si", 0.6667, 0.5, 0.1146], ["Si", 0.8333, 0.8333, 0.1146], ["Si", 0.6667, 1.0, 0.1146], ["Si", 0.8333, 0.3333, 0.1146], ["Si", 0.0, 0.6667, 0.1146], ["Si", 0.0, 0.1667, 0.1146], ["C", 0.1667, 0.6667, 0.129], ["C", 0.3333, 0.0, 0.129], ["C", 0.1667, 0.1667, 0.129], ["C", 0.3333, 0.5, 0.129], ["C", 0.5, 0.8333, 0.129], ["C", 0.5, 0.3333, 0.129], ["C", 0.6667, 0.6667, 0.129], ["C", 0.8333, 0.0, 0.129], ["C", 0.6667, 0.1667, 0.129], ["C", 0.8333, 0.5, 0.129], ["C", 0.0, 0.8333, 0.129], ["C", 0.0, 0.3333, 0.129], ["Si", 0.1667, 0.6667, 0.172], ["Si", 0.3333, 0.0, 0.172], ["Si", 0.1667, 0.1667, 0.172], ["Si", 0.3333, 0.5, 0.172], ["Si", 0.5, 0.8333, 0.172], ["Si", 0.5, 0.3333, 0.172], ["Si", 0.6667, 0.6667, 0.172], ["Si", 0.8333, 0.0, 0.172], ["Si", 0.6667, 0.1667, 0.172], ["Si", 0.8333, 0.5, 0.172], ["Si", 0.0, 0.8333, 0.172], ["Si", 0.0, 0.3333, 0.172], ["C", 1.0, 0.5, 0.1862], ["C", 0.1667, 0.8333, 0.1862], ["C", 0.0, 0.0, 0.1862], ["C", 0.1667, 0.3333, 0.1862], ["C", 0.3333, 0.6667, 0.1862], ["C", 0.3333, 0.1667, 0.1862], ["C", 0.5, 0.5, 0.1862], ["C", 0.6667, 0.8333, 0.1862], ["C", 0.5, 1.0, 0.1862], ["C", 0.6667, 0.3333, 0.1862], ["C", 0.8333, 0.6667, 0.1862], ["C", 0.8333, 0.1667, 0.1862], ["Si", 1.0, 0.5, 0.2293], ["Si", 0.1667, 0.8333, 0.2293], ["Si", 0.0, 0.0, 0.2293], ["Si", 0.1667, 0.3333, 0.2293], ["Si", 0.3333, 0.6667, 0.2293], ["Si", 0.3333, 0.1667, 0.2293], ["Si", 0.5, 0.5, 0.2293], ["Si", 0.6667, 0.8333, 0.2293], ["Si", 0.5, 1.0, 0.2293], ["Si", 0.6667, 0.3333, 0.2293], ["Si", 0.8333, 0.6667, 0.2293], ["Si", 0.8333, 0.1667, 0.2293], ["C", 0.1667, 0.6667, 0.2436], ["C", 0.3333, 0.0, 0.2436], ["C", 0.1667, 0.1667, 0.2436], ["C", 0.3333, 0.5, 0.2436], ["C", 0.5, 0.8333, 0.2436], ["C", 0.5, 0.3333, 0.2436], ["C", 0.6667, 0.6667, 0.2436], ["C", 0.8333, 0.0, 0.2436], ["C", 0.6667, 0.1667, 0.2436], ["C", 0.8333, 0.5, 0.2436], ["C", 0.0, 0.8333, 0.2436], ["C", 0.0, 0.3333, 0.2436], ["H", 0.1667, 0.6667, 0.268], ["H", 0.3333, 0.0, 0.268], ["H", 0.1667, 0.1667, 0.268], ["H", 0.3333, 0.5, 0.268], ["H", 0.5, 0.8333, 0.268], ["H", 0.5, 0.3333, 0.268], ["H", 0.6667, 0.6667, 0.268], ["H", 0.8333, 0.0, 0.268], ["H", 0.6667, 0.1667, 0.268], ["H", 0.8333, 0.5, 0.268], ["H", 0.0, 0.8333, 0.268], ["H", 0.0, 0.3333, 0.268], ["N", 0.4734, 0.1523, 0.9035], ["O", 0.6239, 0.7389, 0.7796], ["Zr", 0.2976, 0.8584, 0.6902], ["O", 0.594, 0.2086, 0.787], ["Zr", 0.8389, 0.9862, 0.7462], ["O", 0.5048, 0.687, 0.9006], ["O", 0.6748, 0.3545, 0.9625], ["O", 0.9422, 0.5325, 0.8356], ["N", 0.168, 0.4307, 0.7193], ["N", 0.1165, 0.8753, 0.8406], ["O", 0.7104, 0.0705, 0.8946], ["Zr", 0.0625, 0.8706, 0.7481], ["O", 0.6517, 0.8717, 0.7209], ["N", 0.1996, 0.5022, 0.9004], ["Zr", 0.4905, 0.3286, 0.9349], ["Zr", 0.7576, 0.4235, 0.8081], ["O", 0.1546, 0.8211, 0.6587], ["Zr", 0.5849, 0.5664, 0.881], ["O", 0.5015, 0.5064, 0.6634], ["Zr", 0.0966, 0.4717, 0.8147], ["O", 0.8697, 0.1717, 0.7228], ["N", 0.6129, 0.3877, 0.8456], ["Hf", 0.4163, 0.1837, 0.7589], ["N", 0.2427, 0.5391, 0.7779], ["O", 0.7513, 0.2222, 0.8394], ["O", 0.3503, 0.1772, 0.6613], ["Zr", 0.6837, 0.7098, 0.6929], ["O", 0.74, 0.4412, 0.7618], ["N", 0.3549, 0.2789, 0.721], ["Hf", 0.0232, 0.3473, 0.9307], ["O", 0.6735, 0.5, 0.7096], ["Hf", 0.6032, 0.041, 0.8108], ["Zr", 0.3361, 0.6881, 0.8772], ["Hf", 0.7709, 0.8205, 0.815], ["O", 0.4135, 0.5148, 0.8496], ["O", 0.3864, 0.3906, 0.9046], ["O", 0.1704, 0.8513, 0.9623], ["Zr", 0.316, 0.4228, 0.7518], ["O", 0.6727, 0.9255, 0.8352], ["Zr", 0.6656, 0.2708, 0.8805], ["O", 0.8394, 0.171, 0.6601], ["Zr", 0.9487, 0.6972, 0.8591], ["O", 0.7629, 0.7057, 0.8559], ["N", 0.0678, 0.2965, 0.8382], ["Zr", 0.8626, 0.1201, 0.8595], ["O", 0.507, 0.0037, 0.9631], ["O", 0.4398, 0.8809, 0.783], ["O", 0.8555, 0.1787, 0.9606], ["Hf", 0.4932, 0.7752, 0.7509], ["O", 0.9905, 0.4921, 0.9617], ["O", 0.3498, 0.1538, 0.9625], ["O", 0.2371, 0.6693, 0.8362], ["Zr", 0.1912, 0.3136, 0.8768], ["Zr", 0.2624, 0.8504, 0.808], ["Hf", 0.7639, 0.2486, 0.751], ["O", 0.9876, 0.0029, 0.9628], ["O", 0.101, 0.7233, 0.7743], ["Zr", 0.787, 0.0018, 0.9293], ["N", 0.0018, 0.1873, 0.9], ["N", 0.8357, 0.7585, 0.7311], ["O", 0.3196, 0.735, 0.7237], ["Zr", 0.361, 0.5423, 0.9387], ["O", 0.0677, 0.7086, 0.7151], ["O", 0.9305, 0.9862, 0.8437], ["Zr", 0.5256, 0.3007, 0.6928], ["N", 0.4449, 0.3706, 0.7806], ["Zr", 0.0022, 0.8683, 0.9325], ["O", 0.7678, 0.6234, 0.8012], ["Zr", 0.1063, 0.5651, 0.7451], ["O", 0.9874, 0.4954, 0.6619], ["N", 0.484, 0.5878, 0.7279], ["N", 0.9398, 0.9321, 0.7841], ["Zr", 0.1059, 0.0439, 0.8161], ["Hf", 0.4324, 0.3619, 0.8269], ["O", 0.9743, 0.6873, 0.9042], ["O", 0.2483, 0.989, 0.7155], ["O", 0.8588, 0.3676, 0.9061], ["Hf", 0.3536, 0.9774, 0.9346], ["O", 0.6735, 0.8588, 0.9624], ["Hf", 0.6762, 0.5872, 0.7567], ["O", 0.4681, 0.9859, 0.6629], ["O", 0.5697, 0.1926, 0.7257], ["O", 0.9368, 0.399, 0.7812], ["N", 0.2717, 0.1896, 0.849], ["O", 0.6826, 0.3504, 0.6609], ["Zr", 0.1745, 0.1321, 0.6925], ["O", 0.32, 0.6746, 0.6615], ["O", 0.6541, 0.8231, 0.6605], ["N", 0.6684, 0.4593, 0.9051], ["Zr", 0.9785, 0.3148, 0.6894], ["O", 0.323, 0.8439, 0.8986], ["N", 0.2417, 0.022, 0.7817], ["Zr", 0.328, 0.5187, 0.6866], ["O", 0.3444, 0.6896, 0.9636], ["O", 0.0476, 0.0556, 0.7289], ["Hf", 0.8849, 0.5779, 0.6916], ["N", 0.4225, 0.9962, 0.8379], ["O", 0.8603, 0.682, 0.9622], ["Hf", 0.3072, 0.0324, 0.8692], ["O", 0.0251, 0.0119, 0.661], ["N", 0.8264, 0.684, 0.6626], ["O", 0.1826, 0.9891, 0.9094], ["N", 0.7409, 0.0662, 0.7742], ["O", 0.8461, 0.8727, 0.9095], ["N", 0.1681, 0.3247, 0.665], ["Zr", 0.8402, 0.5139, 0.9333], ["N", 0.1794, 0.3649, 0.9596], ["O", 0.9068, 0.4237, 0.7195], ["N", 0.5016, 0.4952, 0.9613]]}, "structure_after_r2scan": {"lattice_angstrom": [[9.228, 5.328, 0.0], [-9.228, 5.328, 0.0], [0.0, 0.0, 43.927]], "sites_fractional": [["Si", 0.9959, 0.4989, 0.6244], ["Si", 0.1624, 0.8336, 0.6228], ["Si", 0.0004, 1.0, 0.6242], ["Si", 0.1643, 0.3309, 0.6244], ["Si", 0.3298, 0.6699, 0.6232], ["Si", 0.3325, 0.1667, 0.623], ["Si", 0.4999, 0.5027, 0.6241], ["Si", 0.6639, 0.8312, 0.6235], ["Si", 0.4947, 0.9992, 0.6256], ["Si", 0.6688, 0.3345, 0.6233], ["Si", 0.8313, 0.668, 0.6244], ["Si", 0.8301, 0.1635, 0.6236], ["C", 0.1626, 0.6656, 0.6096], ["C", 0.3313, 0.0002, 0.6094], ["C", 0.1667, 0.1671, 0.6093], ["C", 0.3317, 0.5014, 0.6106], ["C", 0.4979, 0.8349, 0.6102], ["C", 0.4999, 0.335, 0.6103], ["C", 0.6645, 0.6656, 0.6091], ["C", 0.8322, 0.9983, 0.61], ["C", 0.6631, 0.1642, 0.6102], ["C", 0.833, 0.5013, 0.6095], ["C", 0.9975, 0.8336, 0.6093], ["C", 0.9983, 0.3331, 0.61], ["Si", 0.1655, 0.666, 0.5665], ["Si", 0.3331, 0.0001, 0.5666], ["Si", 0.1665, 0.1666, 0.5665], ["Si", 0.3331, 0.5002, 0.5669], ["Si", 0.4997, 0.834, 0.5668], ["Si", 0.5001, 0.334, 0.5667], ["Si", 0.6663, 0.6661, 0.5665], ["Si", 0.8333, 0.9994, 0.5668], ["Si", 0.6656, 0.1655, 0.5669], ["Si", 0.8336, 0.5004, 0.5666], ["Si", 0.9993, 0.8334, 0.5666], ["Si", 0.9999, 0.3335, 0.5668], ["C", 0.1667, 0.5, 0.5523], ["C", 0.3333, 0.8333, 0.5523], ["C", 0.1667, 1.0, 0.5523], ["C", 0.3333, 0.3333, 0.5523], ["C", 0.5, 0.6667, 0.5523], ["C", 0.5, 0.1667, 0.5523], ["C", 0.6667, 0.5, 0.5523], ["C", 0.8333, 0.8333, 0.5523], ["C", 0.6667, 1.0, 0.5523], ["C", 0.8333, 0.3333, 0.5523], ["C", 0.0, 0.6667, 0.5523], ["C", 0.0, 0.1667, 0.5523], ["Si", 0.1667, 0.5, 0.5092], ["Si", 0.3333, 0.8333, 0.5092], ["Si", 0.1667, 1.0, 0.5092], ["Si", 0.3333, 0.3333, 0.5092], ["Si", 0.5, 0.6667, 0.5092], ["Si", 0.5, 0.1667, 0.5092], ["Si", 0.6667, 0.5, 0.5092], ["Si", 0.8333, 0.8333, 0.5092], ["Si", 0.6667, 1.0, 0.5092], ["Si", 0.8333, 0.3333, 0.5092], ["Si", 0.0, 0.6667, 0.5092], ["Si", 0.0, 0.1667, 0.5092], ["C", 0.1667, 0.6667, 0.4949], ["C", 0.3333, 0.0, 0.4949], ["C", 0.1667, 0.1667, 0.4949], ["C", 0.3333, 0.5, 0.4949], ["C", 0.5, 0.8333, 0.4949], ["C", 0.5, 0.3333, 0.4949], ["C", 0.6667, 0.6667, 0.4949], ["C", 0.8333, 0.0, 0.4949], ["C", 0.6667, 0.1667, 0.4949], ["C", 0.8333, 0.5, 0.4949], ["C", 0.0, 0.8333, 0.4949], ["C", 0.0, 0.3333, 0.4949], ["Si", 0.1667, 0.6667, 0.4519], ["Si", 0.3333, 0.0, 0.4519], ["Si", 0.1667, 0.1667, 0.4519], ["Si", 0.3333, 0.5, 0.4519], ["Si", 0.5, 0.8333, 0.4519], ["Si", 0.5, 0.3333, 0.4519], ["Si", 0.6667, 0.6667, 0.4519], ["Si", 0.8333, 0.0, 0.4519], ["Si", 0.6667, 0.1667, 0.4519], ["Si", 0.8333, 0.5, 0.4519], ["Si", 0.0, 0.8333, 0.4519], ["Si", 0.0, 0.3333, 0.4519], ["C", 1.0, 0.5, 0.4377], ["C", 0.1667, 0.8333, 0.4377], ["C", 0.0, 0.0, 0.4377], ["C", 0.1667, 0.3333, 0.4377], ["C", 0.3333, 0.6667, 0.4377], ["C", 0.3333, 0.1667, 0.4377], ["C", 0.5, 0.5, 0.4377], ["C", 0.6667, 0.8333, 0.4377], ["C", 0.5, 1.0, 0.4377], ["C", 0.6667, 0.3333, 0.4377], ["C", 0.8333, 0.6667, 0.4377], ["C", 0.8333, 0.1667, 0.4377], ["Si", 1.0, 0.5, 0.3946], ["Si", 0.1667, 0.8333, 0.3946], ["Si", 0.0, 0.0, 0.3946], ["Si", 0.1667, 0.3333, 0.3946], ["Si", 0.3333, 0.6667, 0.3946], ["Si", 0.3333, 0.1667, 0.3946], ["Si", 0.5, 0.5, 0.3946], ["Si", 0.6667, 0.8333, 0.3946], ["Si", 0.5, 1.0, 0.3946], ["Si", 0.6667, 0.3333, 0.3946], ["Si", 0.8333, 0.6667, 0.3946], ["Si", 0.8333, 0.1667, 0.3946], ["C", 0.1667, 0.6667, 0.3802], ["C", 0.3333, 0.0, 0.3802], ["C", 0.1667, 0.1667, 0.3802], ["C", 0.3333, 0.5, 0.3802], ["C", 0.5, 0.8333, 0.3802], ["C", 0.5, 0.3333, 0.3802], ["C", 0.6667, 0.6667, 0.3802], ["C", 0.8333, 0.0, 0.3802], ["C", 0.6667, 0.1667, 0.3802], ["C", 0.8333, 0.5, 0.3802], ["C", 0.0, 0.8333, 0.3802], ["C", 0.0, 0.3333, 0.3802], ["H", 0.1667, 0.6667, 0.3559], ["H", 0.3333, 0.0, 0.3559], ["H", 0.1667, 0.1667, 0.3559], ["H", 0.3333, 0.5, 0.3559], ["H", 0.5, 0.8333, 0.3559], ["H", 0.5, 0.3333, 0.3559], ["H", 0.6667, 0.6667, 0.3559], ["H", 0.8333, 0.0, 0.3559], ["H", 0.6667, 0.1667, 0.3559], ["H", 0.8333, 0.5, 0.3559], ["H", 0.0, 0.8333, 0.3559], ["H", 0.0, 0.3333, 0.3559], ["Si", 0.0, 0.4964, 0.9997], ["Si", 0.1666, 0.8327, 0.0006], ["Si", 0.9981, 0.0004, 0.0001], ["Si", 0.1713, 0.3377, 0.9983], ["Si", 0.3361, 0.6699, 0.0004], ["Si", 0.3338, 0.16, 0.0003], ["Si", 0.5015, 0.4974, 0.9994], ["Si", 0.6664, 0.8336, 0.9998], ["Si", 0.5033, 0.9986, 0.0007], ["Si", 0.6671, 0.333, 0.0007], ["Si", 0.8366, 0.6677, 0.0002], ["Si", 0.8376, 0.1669, 0.9993], ["C", 0.1656, 0.6651, 0.0136], ["C", 0.3346, 0.9964, 0.0149], ["C", 0.1684, 0.1669, 0.0127], ["C", 0.3365, 0.5022, 0.0143], ["C", 0.5018, 0.8335, 0.0151], ["C", 0.4994, 0.3297, 0.0145], ["C", 0.6689, 0.6666, 0.0133], ["C", 0.8333, 0.0003, 0.0144], ["C", 0.6703, 0.1674, 0.0135], ["C", 0.8349, 0.5, 0.0141], ["C", 0.0012, 0.8347, 0.0143], ["C", 0.0021, 0.3326, 0.014], ["Si", 0.1662, 0.666, 0.0571], ["Si", 0.3334, 0.9992, 0.0576], ["Si", 0.167, 0.167, 0.0566], ["Si", 0.3338, 0.5003, 0.057], ["Si", 0.5003, 0.8331, 0.0575], ["Si", 0.4995, 0.3325, 0.0573], ["Si", 0.6668, 0.6666, 0.0568], ["Si", 0.8332, 0.0002, 0.0572], ["Si", 0.6675, 0.1667, 0.0571], ["Si", 0.8336, 0.5, 0.0573], ["Si", 0.0, 0.8337, 0.0573], ["Si", 0.0004, 0.3331, 0.057], ["C", 0.1667, 0.5, 0.0715], ["C", 0.3333, 0.8333, 0.0715], ["C", 0.1667, 1.0, 0.0715], ["C", 0.3333, 0.3333, 0.0715], ["C", 0.5, 0.6667, 0.0715], ["C", 0.5, 0.1667, 0.0715], ["C", 0.6667, 0.5, 0.0715], ["C", 0.8333, 0.8333, 0.0715], ["C", 0.6667, 1.0, 0.0715], ["C", 0.8333, 0.3333, 0.0715], ["C", 0.0, 0.6667, 0.0715], ["C", 0.0, 0.1667, 0.0715], ["Si", 0.1667, 0.5, 0.1146], ["Si", 0.3333, 0.8333, 0.1146], ["Si", 0.1667, 1.0, 0.1146], ["Si", 0.3333, 0.3333, 0.1146], ["Si", 0.5, 0.6667, 0.1146], ["Si", 0.5, 0.1667, 0.1146], ["Si", 0.6667, 0.5, 0.1146], ["Si", 0.8333, 0.8333, 0.1146], ["Si", 0.6667, 1.0, 0.1146], ["Si", 0.8333, 0.3333, 0.1146], ["Si", 0.0, 0.6667, 0.1146], ["Si", 0.0, 0.1667, 0.1146], ["C", 0.1667, 0.6667, 0.129], ["C", 0.3333, 0.0, 0.129], ["C", 0.1667, 0.1667, 0.129], ["C", 0.3333, 0.5, 0.129], ["C", 0.5, 0.8333, 0.129], ["C", 0.5, 0.3333, 0.129], ["C", 0.6667, 0.6667, 0.129], ["C", 0.8333, 0.0, 0.129], ["C", 0.6667, 0.1667, 0.129], ["C", 0.8333, 0.5, 0.129], ["C", 0.0, 0.8333, 0.129], ["C", 0.0, 0.3333, 0.129], ["Si", 0.1667, 0.6667, 0.172], ["Si", 0.3333, 0.0, 0.172], ["Si", 0.1667, 0.1667, 0.172], ["Si", 0.3333, 0.5, 0.172], ["Si", 0.5, 0.8333, 0.172], ["Si", 0.5, 0.3333, 0.172], ["Si", 0.6667, 0.6667, 0.172], ["Si", 0.8333, 0.0, 0.172], ["Si", 0.6667, 0.1667, 0.172], ["Si", 0.8333, 0.5, 0.172], ["Si", 0.0, 0.8333, 0.172], ["Si", 0.0, 0.3333, 0.172], ["C", 1.0, 0.5, 0.1862], ["C", 0.1667, 0.8333, 0.1862], ["C", 0.0, 0.0, 0.1862], ["C", 0.1667, 0.3333, 0.1862], ["C", 0.3333, 0.6667, 0.1862], ["C", 0.3333, 0.1667, 0.1862], ["C", 0.5, 0.5, 0.1862], ["C", 0.6667, 0.8333, 0.1862], ["C", 0.5, 1.0, 0.1862], ["C", 0.6667, 0.3333, 0.1862], ["C", 0.8333, 0.6667, 0.1862], ["C", 0.8333, 0.1667, 0.1862], ["Si", 1.0, 0.5, 0.2293], ["Si", 0.1667, 0.8333, 0.2293], ["Si", 0.0, 0.0, 0.2293], ["Si", 0.1667, 0.3333, 0.2293], ["Si", 0.3333, 0.6667, 0.2293], ["Si", 0.3333, 0.1667, 0.2293], ["Si", 0.5, 0.5, 0.2293], ["Si", 0.6667, 0.8333, 0.2293], ["Si", 0.5, 1.0, 0.2293], ["Si", 0.6667, 0.3333, 0.2293], ["Si", 0.8333, 0.6667, 0.2293], ["Si", 0.8333, 0.1667, 0.2293], ["C", 0.1667, 0.6667, 0.2436], ["C", 0.3333, 0.0, 0.2436], ["C", 0.1667, 0.1667, 0.2436], ["C", 0.3333, 0.5, 0.2436], ["C", 0.5, 0.8333, 0.2436], ["C", 0.5, 0.3333, 0.2436], ["C", 0.6667, 0.6667, 0.2436], ["C", 0.8333, 0.0, 0.2436], ["C", 0.6667, 0.1667, 0.2436], ["C", 0.8333, 0.5, 0.2436], ["C", 0.0, 0.8333, 0.2436], ["C", 0.0, 0.3333, 0.2436], ["H", 0.1667, 0.6667, 0.268], ["H", 0.3333, 0.0, 0.268], ["H", 0.1667, 0.1667, 0.268], ["H", 0.3333, 0.5, 0.268], ["H", 0.5, 0.8333, 0.268], ["H", 0.5, 0.3333, 0.268], ["H", 0.6667, 0.6667, 0.268], ["H", 0.8333, 0.0, 0.268], ["H", 0.6667, 0.1667, 0.268], ["H", 0.8333, 0.5, 0.268], ["H", 0.0, 0.8333, 0.268], ["H", 0.0, 0.3333, 0.268], ["N", 0.4668, 0.129, 0.904], ["O", 0.6098, 0.7027, 0.7796], ["Zr", 0.3019, 0.8487, 0.6907], ["O", 0.5824, 0.174, 0.7869], ["Zr", 0.849, 0.9691, 0.7439], ["O", 0.4966, 0.6642, 0.8996], ["O", 0.6675, 0.3423, 0.9629], ["O", 0.9225, 0.4987, 0.8366], ["N", 0.1684, 0.4066, 0.7186], ["N", 0.107, 0.8489, 0.8416], ["O", 0.7018, 0.0473, 0.8954], ["Zr", 0.0717, 0.8518, 0.7479], ["O", 0.6708, 0.8513, 0.7183], ["N", 0.1908, 0.4791, 0.8999], ["Zr", 0.4814, 0.3083, 0.9353], ["Zr", 0.7409, 0.39, 0.8079], ["O", 0.1624, 0.8314, 0.6599], ["Zr", 0.5747, 0.5401, 0.8803], ["O", 0.4965, 0.5095, 0.6629], ["Zr", 0.0713, 0.4289, 0.8154], ["O", 0.8831, 0.1633, 0.7243], ["N", 0.5963, 0.3545, 0.8458], ["Hf", 0.4045, 0.145, 0.7582], ["N", 0.2119, 0.4877, 0.7787], ["O", 0.7348, 0.1843, 0.8401], ["O", 0.3384, 0.1719, 0.6613], ["Zr", 0.6803, 0.6913, 0.6907], ["O", 0.7274, 0.4085, 0.7614], ["N", 0.3514, 0.2527, 0.7211], ["Hf", 0.0169, 0.3322, 0.9308], ["O", 0.6617, 0.4741, 0.7089], ["Hf", 0.5859, 0.006, 0.8107], ["Zr", 0.3271, 0.6622, 0.8759], ["Hf", 0.7627, 0.7892, 0.8139], ["O", 0.4022, 0.489, 0.8494], ["O", 0.3779, 0.3692, 0.905], ["O", 0.165, 0.8406, 0.9627], ["Zr", 0.3169, 0.4014, 0.752], ["O", 0.6658, 0.8966, 0.8333], ["Zr", 0.6593, 0.2455, 0.8813], ["O", 0.834, 0.1658, 0.6605], ["Zr", 0.94, 0.669, 0.86], ["O", 0.7546, 0.6754, 0.8554], ["N", 0.0528, 0.2548, 0.8385], ["Zr", 0.8492, 0.085, 0.8596], ["O", 0.5033, 0.9954, 0.9635], ["O", 0.4184, 0.8418, 0.7833], ["O", 0.8504, 0.1676, 0.9611], ["Hf", 0.5165, 0.7806, 0.7512], ["O", 0.985, 0.4806, 0.9618], ["O", 0.3419, 0.1396, 0.9628], ["O", 0.2141, 0.6315, 0.8362], ["Zr", 0.1801, 0.2866, 0.8776], ["Zr", 0.2454, 0.8162, 0.809], ["Hf", 0.7553, 0.2193, 0.751], ["O", 0.981, 0.9908, 0.9626], ["O", 0.0904, 0.6899, 0.7744], ["Zr", 0.783, 0.987, 0.9305], ["N", 0.9928, 0.1664, 0.9011], ["N", 0.8403, 0.7215, 0.7295], ["O", 0.3306, 0.7095, 0.722], ["Zr", 0.3577, 0.5304, 0.9385], ["O", 0.0844, 0.7035, 0.7144], ["O", 0.9174, 0.9505, 0.8438], ["Zr", 0.5208, 0.2706, 0.6928], ["N", 0.4336, 0.3369, 0.7805], ["Zr", 0.9975, 0.8544, 0.9327], ["O", 0.7557, 0.5926, 0.8003], ["Zr", 0.1222, 0.5535, 0.744], ["O", 0.9856, 0.4913, 0.6628], ["N", 0.4833, 0.5719, 0.7283], ["N", 0.9311, 0.9101, 0.7832], ["Zr", 0.0958, 0.0205, 0.817], ["Hf", 0.4191, 0.3347, 0.8267], ["O", 0.9665, 0.6705, 0.9054], ["O", 0.2827, 0.9683, 0.7244], ["O", 0.8515, 0.3497, 0.9073], ["Hf", 0.3471, 0.951, 0.9346], ["O", 0.6662, 0.8447, 0.9629], ["Hf", 0.6695, 0.5577, 0.7554], ["O", 0.47, 0.9905, 0.6632], ["O", 0.571, 0.1694, 0.7252], ["O", 0.8958, 0.3369, 0.7864], ["N", 0.2623, 0.1617, 0.8493], ["O", 0.6741, 0.3359, 0.6604], ["Zr", 0.1707, 0.1528, 0.6904], ["O", 0.3208, 0.6764, 0.6614], ["O", 0.6551, 0.8147, 0.6602], ["N", 0.6596, 0.436, 0.9049], ["Zr", 0.9741, 0.3113, 0.6888], ["O", 0.3156, 0.817, 0.899], ["N", 0.2293, 0.9922, 0.7838], ["Zr", 0.3333, 0.5274, 0.6885], ["O", 0.3416, 0.68, 0.9631], ["O", 0.0547, 0.0269, 0.7263], ["Hf", 0.8838, 0.5759, 0.6959], ["N", 0.4101, 0.9564, 0.8385], ["O", 0.8554, 0.6704, 0.9623], ["Hf", 0.301, 0.0069, 0.8694], ["O", 0.0201, 0.0122, 0.6612], ["N", 0.8278, 0.6684, 0.663], ["O", 0.179, 0.9679, 0.9094], ["N", 0.6969, 0.0068, 0.7681], ["O", 0.84, 0.8577, 0.9099], ["N", 0.1664, 0.3294, 0.6643], ["Zr", 0.832, 0.4979, 0.9338], ["N", 0.1753, 0.3568, 0.9597], ["O", 0.9134, 0.4172, 0.7215], ["N", 0.4961, 0.4822, 0.9608]]}, "definitions": "The barrier for holes is the channel's valence edge less the insulator's, and that for electrons is the insulator's conduction edge less the channel's. By our own rule, the glass's valence edge passes over one filled level for every 20 anions, which in oxides usually puts it 0.2 to 0.7 eV under the highest, and with nitrogen can put it further. Its conduction edge passes over up to as many empty levels that are spread over fewer than ten atoms.", "run_times": ["r²SCAN and HSE06 on the channel's crystal (8 atoms): 8 s on 16 vCPUs (Intel Xeon).", "melt, quench and vibrations of the glass with PET-MAD, 6 runs (101 atoms): 1,932 to 2,300 s each on 4 vCPUs (AMD EPYC).", "r²SCAN relaxation of the glass in the DFT code, 6 runs (101 atoms): 90 to 422 s each on 16 vCPUs (AMD EPYC, Intel Xeon).", "levels of the glass in the DFT code, once with HSE06 and twice with dielectric-dependent PBE0, 6 runs (101 atoms): 323 to 860 s each on 16 vCPUs (AMD EPYC, Intel Xeon).", "melt and quench of the insulator on the channel with PET-MAD, 10 runs (277 atoms): 632 to 1,728 s each on 16 vCPUs (AMD EPYC, Intel Xeon).", "r²SCAN relaxation of the stack in the DFT code, 10 runs (373 atoms): 204 to 708 s each on 16 vCPUs (AMD EPYC, Intel Xeon)."]}